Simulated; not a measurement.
{"formula": "TaMo3Fe8", "space_group": "P3m1", "property": "electric field gradients and quadrupole couplings", "method": {"name": "r²SCAN", "program": "dft", "known_error": "In our tests on 74 crystals, none a known magnet or with a U, 83 quadrupole couplings lay typically 10% from the measured ones, but small ones can be far off, and in four salts with nearly degenerate d orbitals Fe's Mössbauer splittings were mostly 1.6 to 3 times too large."}, "notes": ["The gradients are for atoms at rest. Vzz is the tensor's principal value of largest size. A coupling is the size of eQVzz/h, for the isotope's tabulated quadrupole moment Q (Stone, IAEA, INDC(NDS)-0833, 2021). A site's number counts its element's sites in the structure's order.", "Spin–orbit coupling is left out, which can move the gradients at and beside Ta. In our tests it moved some heavy elements' by next to nothing, and Bi's in Bi₂Se₃ by over half.", "The gradients are those of the magnetic state, whose order, uneven filling of the orbitals or slight distortion can give a site a gradient or an asymmetry that the structure's symmetry forbids. Where it makes a site's atoms differ, the largest is given. An NQR line leaves out the hyperfine field of that order, which would split it.", "The remaining notes are on the crystal's structure and ground state.", "r²SCAN puts the magnetic metals Cr, Fe and Co too low in energy beside many of their compounds, so one that has been made can seem unstable, most of all where that element is among its competing phases.", "r²SCAN can give a metal moments that are too large, or that the real one lacks, and can choose the wrong order."], "caution": "Some of these results are doubtful; see the notes after them.", "structure": {"cell": {"a": 4.819, "c": 7.863}, "sites": [["Ta", "1a", 0, 0, 0], ["Mo", "1a", 0, 0, 0.3836], ["Mo", "1b", "1/3", "2/3", 0.4988], ["Mo", "1b", "1/3", "2/3", 0.8749], ["Fe", "1c", "2/3", "1/3", 0.4386], ["Fe", "1c", "2/3", "1/3", 0.9377], ["Fe", "3d", 0.4972, 0.5028, 0.1899], ["Fe", "3d", 0.8359, 0.1641, 0.6879]], "relaxed_in": "r²SCAN", "starting_structure": "a calculated one from the Alexandria database"}, "values": {"sites": {"Ta": {"Vzz_1e21_V_per_m2": -0.27, "asymmetry": 0.0, "isotope": "181Ta", "quadrupole_coupling_size_MHz": 20.6, "highest_NQR_line_MHz": 4.41}, "Mo1": {"Vzz_1e21_V_per_m2": -1.2, "asymmetry": 0.0, "Vzz_axis": "along c (towards a neighbouring Ta)", "isotope": "95Mo", "quadrupole_coupling_size_MHz": 0.636, "highest_NQR_line_MHz": 0.191}, "Mo2": {"Vzz_1e21_V_per_m2": -1.13, "asymmetry": 0.0, "Vzz_axis": "along c (towards a neighbouring Mo)", "isotope": "95Mo", "quadrupole_coupling_size_MHz": 0.6, "highest_NQR_line_MHz": 0.18}, "Mo3": {"Vzz_1e21_V_per_m2": 0.13, "asymmetry": 0.0, "Vzz_axis": "along c (towards a neighbouring Mo)", "isotope": "95Mo", "quadrupole_coupling_size_MHz": 0.067, "highest_NQR_line_MHz": 0.02}, "Fe1": {"Vzz_1e21_V_per_m2": -5.01, "asymmetry": 0.0}, "Fe2": {"Vzz_1e21_V_per_m2": -4.74, "asymmetry": 0.0}, "Fe3": {"Vzz_1e21_V_per_m2": -3.6, "asymmetry": 0.37}, "Fe4": {"Vzz_1e21_V_per_m2": -3.72, "asymmetry": 0.17}}}, "ground_state": {"method": "r²SCAN", "program": "dft", "energy_above_hull_meV_per_atom": 119, "magnetic_order": "ferromagnetic"}, "notes_on_the_results": {"notes": ["By Löwdin's projections, Mo1's d orbitals hold 5.41 electrons, and dxy + dx²−y² − (dxz + dyz)/2 − dz² is −0.05, with z along the axis of Vzz; Mo2's d orbitals hold 5.40 electrons, and dxy + dx²−y² − (dxz + dyz)/2 − dz² is −0.04, with z along the axis of Vzz; Mo3's d orbitals hold 5.46 electrons, and dxy + dx²−y² − (dxz + dyz)/2 − dz² is +0.04, with z along the axis of Vzz. These counts move charge from anions to cations, so they compare only between sites with like neighbours, and to about 0.03 electron. A positive imbalance makes Vzz more positive, but uneven p orbitals, which aren't counted, often outweigh it.", "At Ta, Fe1, Fe2, Fe3 and Fe4, a coarser mesh of k-points may change the gradient by up to a quarter, or by 0.04 × 10²¹ V/m² where it is small."]}, "run_times": {"this_property": ["r²SCAN single point with electric field gradients, 2 runs (12 atoms, spin-polarised): 52 s (700 k-points) and 85 s (1,352 k-points) on 16 vCPUs (AMD EPYC).", "r²SCAN single point (12 atoms, 800 k-points, spin-polarised): 62 s on 16 vCPUs (AMD EPYC).", "Together these used 53 vCPU-minutes."]}}